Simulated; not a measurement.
{"formula": "CaRh3SnSi", "space_group": "P-6m2", "property": "plasma frequency and Fermi velocity", "method": {"name": "r²SCAN", "program": "The DFT code and BoltzTraP2 26.3.1", "known_error": "In our tests on 28 metals, its plasma frequencies missed the measured ones by 13% in the median and were mostly too high, most of all in the magnets Fe and FeSn, at 1.7 and 2.6 times the measured."}, "notes": ["BoltzTraP2 interpolated the bands from 390 irreducible k-points. The sums over the Fermi surface are at 300 K, without spin–orbit coupling. The plasma frequency is Drude's, unscreened. All electrons are taken to have one mean free path λ, which isn't calculated. Correlations that make electrons heavier are left out."], "structure": {"cell": {"a": 5.77, "c": 3.76}, "sites": [["Ca", "1a", 0, 0, 0], ["Rh", "3k", 0.5107, 0.4893, 0.5], ["Sn", "1c", "1/3", "2/3", 0], ["Si", "1e", "2/3", "1/3", 0]], "relaxed_in": "r²SCAN", "starting_structure": "a calculated one from the Open Quantum Materials Database"}, "values": {"plasma_frequency_eV": 4.55, "rms_fermi_velocity_1e5_m_per_s": 6.59, "resistivity_times_mean_free_path_1e-16_ohm_m2": 16.9, "lowest_plasma_frequency_eV": 2.65, "highest_plasma_frequency_eV": 6.93, "resistivity_times_mean_free_path_along_best_axis_1e-16_ohm_m2": 8.1, "resistivity_times_mean_free_path_along_worst_axis_1e-16_ohm_m2": 37.0}, "ground_state": {"method": "r²SCAN", "program": "dft", "energy_above_hull_meV_per_atom": 73, "magnetic_order": "none"}, "notes_on_the_results": {"notes": ["The plasma frequency is 2.65 eV in the ab plane and 6.93 along c, with a root mean square of 4.55. On their own k-mesh, these sums have 0.33 states per eV and atom at the Fermi level.", "The resistivity times λ is 37.0 × 10⁻¹⁶ Ω m² in the ab plane and 8.10 along c, with a harmonic mean of 16.9."]}, "run_times": {"this_property": ["r²SCAN single point with band energies, 4 runs (6 atoms, 539 k-points): from 15 s (bands at 70 k-points) to 39 s (bands at 320 k-points) on 4 vCPUs (AMD EPYC), summing to 1.7 min.", "r²SCAN single point with band energies (6 atoms, 539 k-points, bands at 390 k-points): 9 s on 16 vCPUs (AMD EPYC).", "BoltzTraP2, band interpolation and Boltzmann transport, 3 runs (6 atoms, 5 bands): from 5 s (70 irreducible k-points) to 6 s (390 irreducible k-points) on 4 vCPUs (AMD EPYC), summing to 17 s.", "Together these used 10 vCPU-minutes."]}}